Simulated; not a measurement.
{"material": "amorphous AlN", "defect": "Zr in place of Al", "method": "These results are calculated by density functional theory, in the hybrid HSE06 unless a key names another functional. The film is modelled by 6 periodic cells, with no surface, which were chosen from 12 for a low energy and a wide gap. First the learned potential PET-MAD-S 1.6 quenched them from the melt at about 100 K/ps, with springs to keep hot anions from pairing. r²SCAN then aged each by keeping whichever of over 100 local disturbances lowered it, and r²SCAN+rVV10 relaxed it to zero stress. Plain r²SCAN then relaxed its atoms once more. Each site is a random Al atom of a cell. The film only relaxes about the defect, and isn't melted or annealed with it, so an impurity that was there during growth may be bonded otherwise. Our plane-wave PAW DFT code relaxed each charge at fixed volume and spin, first in r²SCAN (500 eV) from distorted starts and from the neighbouring charges' structures, and then in HSE06 (450 eV) from the best of those, at the k-point (¼, ¼, ¼), with Γ too for the band edges. Spin–orbit coupling and zero-point motion are left out. Charged cells have Kumagai and Oba's correction, and vertical levels that of Gake et al., both in our own code, with the film's dielectric constants from perturbation theory in r²SCAN, at Γ in one to three of its cells.", "known_error": "In our tests, mostly on vacancies, H and main-group guests in oxides and nitrides, a site's thermodynamic level in HSE06 moved by 0.05 eV in VASP at the same structures (root mean square), by 0.2 in a cell four times as large, and by 0.2 with 60% more starts, which moved a mean of six sites by 0.1. Most hardly moved, and a few by 1 eV or more. Those starts moved HSE06's vertical levels by 0.4 eV, and formation energies in both HSE06 and r²SCAN by 0.2, apart from two sites in Si₃N₄. Where we compared them, HSE06's gaps of such cells lay from about 1.5 eV under measured ones (SiO₂ and AlN) to about 1 over (Nb₂O₅), so whether a level near an edge is in a real film's gap isn't settled.", "check_against_measurements": "We found no measured level of an identified defect in an amorphous nitride. In HSE06, eleven vertical levels in amorphous oxides were 0.9 eV from measured absorption, photoemission and detrapping energies (root mean square), which misses our bar of 0.6, though an absorption also has the attraction that these leave out. The error in a change was 1.2 eV, against 2.1 for predicting none. HSE06's thermodynamic levels in two silicate glasses failed against redox potentials in melts: under 80% of pairs were in order, and changes were worse than predicting none. A melt compensates each charge and these cells don't, and the errors follow the defect's charge, by about 1 eV for each unit.", "definitions": "A level is the Fermi level at which two relaxed charges are equal in energy, whatever barrier lies between them. A vertical level keeps the atoms of its first charge, and has no attraction between electron and hole. Each method's edges are its own highest filled and lowest empty levels of the same cell with nothing added. They can be tail states, and they and the film's own traps can lie on the miscoordinated atoms that a fast quench leaves. U is the level at which a charge gains an electron less that at which it loses one. It is given only at sites where every carrier is on or beside the defect, and the spin on the Zr changes in both steps with no bond between anions made or broken, so its mean needn't be the difference of the mean levels. A carrier counts as spread if under about half of it lies in a sphere of 15 atoms' volume. So small a cell can't hold a shallow, hydrogen-like state. A state with no unpaired electron is spin-restricted. Each method has its own state of each charge, which is the lowest that it found, except that one with a spread carrier has to be 0.7 eV lower to count, and one with a carrier trapped elsewhere 0.5 eV. Charges that weren't tried can be lower, as the film itself can trap further carriers. A bond is any contact within 0.45 Å of the covalent radii's sum that no third atom bridges at over 80°. Formation energies have the Fermi level at the method's own valence edge, and exchange atoms with ω-Zr and fcc Al. They leave out what the glass itself gained, where undoing the defect shows a gain. If the Zr held all the change, its formal valence would be the charge plus 3. An atom's spin or share is that in its Voronoi cell.", "charges_tried": ["+1", "0", "−1"], "site": "1 of 6", "place_angstrom": [10.6, 0.41, 8.47], "bonds_of_the_Al_that_was_there_in_r2scan": "N at 1.88, N at 1.91, N at 1.98, N at 2.00 Å", "the_host_cells_atoms_by_number_of_bonds_in_r2scan": {"Al": {"3": 3, "4": 49, "5": 2}, "N": {"3": 2, "4": 51, "5": 1}}, "structure_before_relaxing_made_from_the_r2scan_host": {"lattice_angstrom": [[10.972, -0.127, -0.09], [-0.129, 10.337, -0.141], [-0.092, -0.14, 10.443]], "positions_angstrom": {"Al1": [5.47, 5.63, 4.34], "Al2": [7.01, 1.34, 4.86], "Al3": [6.74, 2.03, 1.72], "Al4": [10.19, 6.32, 4.29], "Al5": [3.84, 8.6, 9.27], "Al6": [10.75, 4.83, 9.37], "Al7": [0.8, 8.57, 9.4], "Al8": [9.38, 4.44, 1.67], "Al9": [1.65, 6.93, 5.14], "Al10": [2.84, 5.23, 2.66], "Al11": [7.05, 6.81, 0.55], "Al12": [7.99, 4.62, 7.83], "Al13": [0.64, 9.15, 3.95], "Al14": [5.4, 4.92, 1.94], "Al15": [9.89, 7.21, 7.39], "Al16": [7.62, 1.52, 7.86], "Al17": [5.3, 0.27, 7.46], "Al18": [8.82, 9.22, 3.79], "Al19": [3.38, 9.88, 4.87], "Al20": [5.1, 5.78, 8.97], "Al21": [0.51, 3.76, 3.93], "Al22": [2.85, 6.71, 0.05], "Al23": [0.71, 2.56, 0.64], "Al24": [5.67, 0.58, 10.02], "Al25": [2.01, 1.23, 3.03], "Al26": [10.78, 9.93, 0.9], "Al27": [3.81, 2.55, 0.87], "Al28": [4.61, 7.52, 6.63], "Al29": [10.83, 4.55, 6.49], "Al30": [7.0, 8.49, 8.48], "Al31": [8.34, 4.03, 4.35], "Al32": [1.98, 2.13, 6.27], "Al33": [9.34, 7.15, -0.18], "Al34": [4.79, 7.89, 2.25], "Al35": [5.08, 0.34, 2.57], "Al36": [6.36, 3.67, 9.68], "Al37": [7.57, 9.3, 1.2], "Al38": [2.52, 3.76, 8.76], "Al39": [2.58, 9.75, 1.14], "Al40": [0.64, 7.19, 1.79], "Al41": [4.37, 2.76, 3.86], "Al42": [7.81, 6.54, 2.83], "Al43": [3.14, 4.66, 5.68], "Al44": [9.1, 2.41, 10.29], "Al45": [0.74, 9.64, 6.51], "Al46": [8.67, 9.6, 6.28], "Al47": [2.26, 6.15, 7.94], "Al48": [7.73, 6.75, 5.73], "Al49": [2.4, 0.83, 9.16], "Al50": [5.85, 8.85, 4.79], "Al51": [9.99, 1.54, 5.62], "Al52": [9.47, 1.6, 2.7], "Al53": [5.18, 3.38, 6.76], "N54": [8.71, 6.1, 1.23], "N55": [3.77, 8.3, 0.71], "N56": [3.51, 0.99, 1.84], "N57": [4.13, 0.13, 9.01], "N58": [1.88, 8.89, 5.3], "N59": [8.19, 7.98, 7.05], "N60": [5.94, 7.04, 5.39], "N61": [6.19, 1.79, 6.59], "N62": [10.28, 0.98, 10.23], "N63": [6.8, 0.02, 8.61], "N64": [6.06, 4.54, 7.99], "N65": [1.33, 0.89, 7.56], "N66": [0.32, 3.02, 5.7], "N67": [9.24, 0.91, 7.22], "N68": [8.5, 4.9, 6.07], "N69": [7.76, 8.08, 10.09], "N70": [6.0, 5.39, 0.2], "N71": [1.4, 10.07, 10.19], "N72": [8.68, 7.36, 4.2], "N73": [1.93, 4.93, 4.28], "N74": [0.96, 4.72, 8.14], "N75": [0.52, 7.38, 3.55], "N76": [1.17, 9.91, 2.4], "N77": [2.24, 7.64, 8.94], "N78": [10.5, 3.85, 0.26], "N79": [7.4, 9.87, 4.85], "N80": [2.93, 1.44, 4.68], "N81": [0.0, 6.48, 6.11], "N82": [4.41, 6.22, 2.89], "N83": [2.27, 2.5, 10.09], "N84": [6.92, 4.95, 3.31], "N85": [10.84, 8.04, 0.34], "N86": [8.68, 2.14, 4.41], "N87": [3.38, 5.31, 9.24], "N88": [8.44, 2.71, 1.56], "N89": [4.63, 9.35, 6.15], "N90": [3.94, 3.73, 2.26], "N91": [9.92, 4.64, 3.47], "N92": [5.26, 7.59, 8.43], "N93": [9.4, 5.9, 8.72], "N94": [4.79, 4.11, 5.09], "N95": [5.9, 1.79, 3.42], "N96": [3.23, 3.27, 7.09], "N97": [8.01, 3.02, 8.94], "N98": [3.1, 6.41, 6.32], "N99": [10.26, 9.9, 5.0], "N100": [9.12, 10.03, 2.12], "N101": [0.51, 2.34, 2.6], "N102": [4.54, 9.26, 3.49], "N103": [6.39, 0.22, 1.23], "N104": [1.79, 5.93, 1.28], "N105": [6.67, 7.82, 2.07], "N106": [5.6, 2.51, 0.18], "N107": [10.71, 8.84, 7.85], "Zr108": [10.6, 0.41, 8.47]}}, "gap_in_hse06_ev": 3.72, "gap_in_r2scan_ev": 2.96, "levels": [{"charges": "+1/0", "above_valence_edge_in_hse06_ev": 3.07, "below_conduction_edge_in_hse06_ev": 0.65, "above_valence_edge_in_r2scan_ev": 2.44}, {"charges": "0/−1", "above_valence_edge_in_hse06_ev": 3.12, "below_conduction_edge_in_hse06_ev": 0.6, "above_valence_edge_in_r2scan_ev": 2.51, "notes_on_hse06": ["Here a carrier lies mainly on the film's atoms beyond the defect's first neighbours at charge −1, in a trap that the film has anyway or that the defect made."]}], "vertical_levels": [{"from_charge": "+1", "to_charge": "0", "above_valence_edge_in_hse06_ev": 3.78, "below_conduction_edge_in_hse06_ev": -0.06, "notes_on_hse06": ["Here it lies within the conduction band."]}, {"from_charge": "0", "to_charge": "+1", "above_valence_edge_in_hse06_ev": 2.32, "below_conduction_edge_in_hse06_ev": 1.41}], "states_in_hse06": [{"charge": "+1", "unpaired_electrons": 0, "lowest_of_the_charges_tried_at_fermi_levels": "below 3.07 eV", "formation_energy_in_r2scan_ev": -1.45, "correction_included_in_hse06_ev": 0.4, "bonds_of_the_added_Zr": "N at 2.04, N at 2.10, N at 2.10, N at 2.12, N at 2.44 Å", "unpaired_electrons_tried_in_either_method": [0], "starts": {"HSE06": 1, "r²SCAN": 7}, "largest_force_ev_per_angstrom": 0.029, "relaxed_positions_of_atoms_that_moved_over_0.15_angstrom": {"N62": [10.24, 1.03, 10.5], "Zr108": [10.69, 0.42, 8.61]}}, {"charge": "0", "unpaired_electrons": 1, "carriers": "on or beside the defect", "lowest_of_the_charges_tried_at_fermi_levels": "above 3.07 eV and below 3.12 eV", "formation_energy_in_r2scan_ev": 0.99, "bonds_of_the_added_Zr": "N at 2.04, N at 2.12, N at 2.25, N at 2.27, N at 2.45 Å", "atoms_with_most_spin": [{"atom": "Zr108", "spin": 0.55}], "other_minima": [{"uncorrected_energy_over_this_in_hse06_ev": -0.14, "unpaired_electrons": 1, "carriers": "some trapped elsewhere in the film"}], "unpaired_electrons_tried_in_either_method": [1], "starts": {"HSE06": 2, "r²SCAN": 10}, "largest_force_ev_per_angstrom": 0.024, "relaxed_positions_of_atoms_that_moved_over_0.15_angstrom": {"N62": [10.21, 1.06, 10.57], "N65": [1.51, 0.81, 7.47], "N71": [1.3, 10.11, 10.07], "N107": [10.79, 8.72, 7.75], "Zr108": [10.62, 0.49, 8.66]}}, {"charge": "−1", "unpaired_electrons": 0, "carriers": "some trapped elsewhere in the film", "lowest_of_the_charges_tried_at_fermi_levels": "above 3.12 eV", "formation_energy_in_r2scan_ev": 3.5, "correction_included_in_hse06_ev": 0.08, "bonds_of_the_added_Zr": "N at 2.04, N at 2.09, N at 2.13, N at 2.14, N at 2.47 Å", "trapped_pairs": [{"what": "a pair of electrons", "mainly_on": [{"atom": "Al29", "share": 0.21, "from_the_added_atom_angstrom": 4.3, "bonds": "N at 1.90, N at 1.94, N at 1.98 Å"}, {"atom": "Al6", "share": 0.15, "from_the_added_atom_angstrom": 4.1, "bonds": "N at 1.81, N at 1.83, N at 1.86 Å"}, {"atom": "Al12", "share": 0.1, "from_the_added_atom_angstrom": 4.8, "bonds": "N at 1.86, N at 2.04, N at 2.10, N at 2.13 Å"}]}], "other_minima": [{"uncorrected_energy_over_this_in_hse06_ev": 0.27, "unpaired_electrons": 2}], "unpaired_electrons_tried_in_either_method": [0, 2], "starts": {"HSE06": 4, "r²SCAN": 14}, "largest_force_ev_per_angstrom": 0.029, "relaxed_positions_of_atoms_that_moved_over_0.15_angstrom": {"Al6": [10.52, 4.53, 9.05], "Al12": [8.17, 4.49, 7.72], "Al29": [10.87, 4.31, 6.65], "N62": [10.24, 1.01, 10.5], "N65": [1.46, 0.83, 7.49], "N66": [0.42, 2.92, 5.65], "N68": [8.14, 4.99, 5.92], "N74": [1.1, 4.77, 8.17], "N81": [-0.05, 6.32, 6.13], "Zr108": [10.68, 0.44, 8.59]}}]}